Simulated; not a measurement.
{"material": "amorphous SiO₂/largely crystalline HfO₂ with an oxide layer of 50% Cs and 50% Te", "family": "dipole layers between amorphous silica and largely crystalline hafnia", "design": {"dopant": "Te", "codopant": "Cs", "share": 50}, "added_cations_1e14_per_cm2": {"Cs": 3.63, "Te": 3.63}, "method": "Learned potentials made this structure. NEP89 quenched the two films, and PET-MAD relaxed them, and then, with every mass set to 25 u, melted the middle of the stack at 5000 K, held it at 3200 K for 4.5 ps, cooled it to 1400 K in 9 ps and then to 100 K, and relaxed it. r²SCAN at 500 eV (PAW, Γ point, dipole correction) then relaxed it for up to 12 steps, towards 0.12 eV/Å. Atoms tagged 0 stayed where the potentials put them, and those tagged 2 moved as one body. The undoped stacks' and crystalline oxides' values were calculated beforehand in the DFT code, with the same PAW files. A threshold shift is the vacuum step of a blank, which is the same stack with a layer of HfO₂, less this stack's.", "check_against_measurements": "This method missed its check: for six elements, differences between mean shifts were 0.32 V off, where 0.25 was allowed and predicting no change gives 0.44. That supports a large change's direction, and not its size. The other quantities are unchecked. No measured shift was compared for Cs. No measured shift was compared for Te.", "limits": "There is no silicon channel, gate metal or fixed charge, and the layer was put at the interface by hand. The potentials have no explicit long-range electrostatics. PET-MAD's energies favour large dipoles more than r²SCAN's do, so it probably exaggerates differences between layers. The slab's free faces can set its gap. The melt's height is fixed by an assumed volume for each oxide, which the added thickness mostly repeats.", "note": "This is one small glass. Its step scatters from glass to glass by 0.6 to 1.2 V, depending on the layer, so only the mean of many is a prediction. A state's shares are as the DFT code divides it among the atoms, and another division would give other shares.", "zero_of_the_shifts": "The blank only adds HfO₂ to HfO₂, which should shift nothing, yet its vacuum step lies 0.26 ± 0.05 V from that of the stack with no layer, for an unknown cause. So the zero of these shifts is unsure by about that much, and those from the blank were mostly more negative than the measured ones.", "threshold_shift_of_all_cells_V": {"mean": -1.445, "standard_error": 0.093, "cells": 127, "mean_from_the_stack_with_no_layer": -1.183}, "r2SCAN": {"vacuum_step_hafnia_less_silica_eV": -0.838, "slab_gap_eV": 3.262, "highest_filled_state_shares": {"O": 0.92, "Si": 0.05, "Hf": 0.0, "Cs": 0.03, "Te": 0.0}, "lowest_empty_state_shares": {"O": 0.5, "Si": 0.0, "Hf": 0.13, "Cs": 0.02, "Te": 0.34}, "threshold_shift_V": -0.078, "largest_force_left_eV_per_angstrom": 0.11, "dopants": {"Cs": {"effective_coordination_number": 7.91, "oxygen_bond_angstrom": 3.22, "share_of_its_oxygens_on_Si": 0.65, "share_of_its_oxygens_on_Hf": 0.29}, "Te": {"effective_coordination_number": 3.33, "oxygen_bond_angstrom": 1.922, "share_of_its_oxygens_on_Si": 0.27, "share_of_its_oxygens_on_Hf": 0.6}}, "Si_O_Si_bridges": 45, "oxygens_on_one_Si": 6, "O_O_bonds": 0}, "structure_from_the_learned_potentials": {"cell_angstrom": [10.5, 10.5, 31.0], "elements": "O O O O O O O O O O Si O O Si O Si O Si Si Si O O Si O Si Si O O O O O O O O O Si Si Si Si O O O O Si Si Si Si O O O O O O Si O Si Si Si O Si Si O O O Si O O O O O O O O O Hf O O Hf O O O O Hf Hf O Hf Hf O O O O O O O Hf Hf Hf O O O Hf O O O O Hf O O O O O Hf Hf O O O O Hf O O O Hf Hf O O Hf Hf O O O Hf O Hf O O Hf Hf O Hf O Hf O O O Cs O Te O O O Te Te Cs O Cs O O Cs O O O Te", "tags": "111111010110011001101100110001111110100000001100101011010100010101000000212212122222111121121111122112211112221212222211212122112222211111212211111111111111111111", "positions_angstrom": [[2.877, 4.358, 12.624], [5.473, 4.061, 11.904], [9.91, 10.142, 11.318], [1.59, 0.509, 10.126], [9.894, 4.638, 11.357], [6.809, 1.382, 17.92], [4.453, 9.65, 7.138], [6.45, 7.397, 18.326], [8.537, 1.467, 6.689], [1.129, 9.796, 13.466], [4.018, 4.156, 11.385], [7.376, 3.233, 5.376], [0.946, 4.693, 7.378], [1.772, 3.288, 13.122], [5.801, 0.179, 11.002], [6.876, 3.673, 9.3], [5.668, 2.308, 6.901], [5.687, 0.385, 12.596], [1.984, 2.057, 10.529], [7.638, 4.477, 6.417], [7.536, 4.727, 10.304], [6.99, 2.112, 9.747], [7.037, 1.801, 6.162], [3.736, 7.984, 9.197], [8.263, 1.717, 13.951], [0.082, 10.352, 9.876], [4.227, 7.091, 6.79], [0.634, 2.072, 6.97], [2.06, 8.692, 7.272], [6.972, 7.177, 13.217], [4.508, 1.835, 15.783], [3.756, 5.528, 10.416], [9.31, 8.484, 13.231], [1.195, 2.351, 11.93], [9.069, 5.81, 13.532], [10.15, 5.696, 7.402], [8.519, 7.164, 12.777], [1.544, 3.213, 7.708], [5.978, 0.838, 9.549], [6.539, 0.26, 5.785], [0.088, 8.867, 9.104], [5.784, 6.479, 8.767], [7.687, 3.846, 7.915], [4.573, 2.698, 8.027], [5.522, 7.806, 12.877], [4.65, 6.811, 9.931], [0.469, 8.68, 7.522], [9.09, 5.178, 6.277], [5.196, 7.517, 11.303], [5.279, 3.87, 8.942], [4.264, 1.088, 13.014], [10.352, 9.984, 6.746], [3.443, 2.715, 10.794], [10.164, 9.9, 12.936], [9.738, 0.863, 8.876], [9.622, 4.397, 12.949], [5.798, 6.813, 7.16], [8.927, 5.527, 10.37], [4.536, 1.378, 8.983], [9.944, 0.983, 7.276], [3.575, 8.362, 7.608], [8.712, 6.93, 11.169], [6.461, 5.6, 6.331], [9.362, 0.592, 13.719], [6.073, 9.755, 7.001], [6.862, 1.253, 13.284], [9.519, 5.755, 8.895], [6.605, 8.215, 6.849], [3.15, 3.108, 7.367], [6.627, 10.364, 8.417], [1.504, 2.949, 9.295], [10.481, 7.232, 7.005], [4.651, 1.396, 23.806], [2.86, 5.279, 21.877], [1.149, 8.117, 25.196], [1.146, 9.371, 23.613], [6.653, 0.153, 21.827], [6.398, 5.533, 24.095], [2.089, 6.954, 15.442], [1.151, 6.646, 23.808], [6.397, 4.158, 25.566], [8.145, 9.373, 23.613], [9.898, 5.534, 24.096], [4.651, 2.866, 25.197], [4.319, 8.667, 16.443], [1.187, 3.859, 21.462], [9.998, 1.351, 20.061], [1.249, 2.43, 19.816], [8.148, 6.649, 23.806], [8.174, 2.499, 19.793], [4.64, 1.945, 20.056], [1.152, 4.12, 23.616], [1.485, 7.622, 20.427], [7.166, 7.808, 21.014], [2.945, 6.258, 20.023], [1.025, 9.258, 21.506], [2.778, 1.082, 20.247], [2.9, 1.718, 25.623], [2.898, 4.159, 25.574], [8.19, 5.368, 20.002], [8.172, 3.921, 21.463], [9.894, 1.719, 25.623], [2.901, 6.97, 25.624], [4.633, 4.91, 19.898], [0.925, 10.408, 19.864], [4.433, 8.656, 18.531], [9.185, 7.774, 18.855], [6.398, 9.41, 25.571], [8.149, 1.401, 23.797], [4.649, 6.648, 23.804], [2.678, 10.456, 21.88], [9.896, 0.283, 24.096], [4.656, 3.672, 21.516], [6.397, 6.967, 25.623], [9.899, 6.969, 25.622], [4.655, 9.372, 23.611], [4.646, 4.121, 23.615], [2.898, 0.284, 24.096], [9.941, 5.287, 21.955], [9.921, 2.783, 21.568], [1.148, 1.396, 23.813], [6.252, 6.33, 20.193], [4.65, 8.117, 25.195], [9.895, 0.122, 21.917], [2.899, 9.41, 25.565], [8.149, 2.867, 25.192], [6.498, 1.212, 20.087], [6.477, 2.767, 21.572], [8.149, 4.125, 23.61], [6.403, 1.716, 25.62], [8.148, 8.118, 25.197], [9.897, 4.161, 25.567], [6.401, 0.281, 24.095], [8.437, 10.257, 19.726], [1.044, 5.179, 19.828], [9.995, 6.552, 20.329], [8.164, 9.321, 21.6], [6.086, 9.766, 19.101], [1.149, 2.869, 25.2], [4.416, 7.193, 13.88], [2.9, 5.531, 24.1], [9.894, 9.41, 25.568], [4.492, 7.546, 20.294], [3.248, 6.897, 18.082], [1.387, 4.053, 16.922], [9.824, 8.035, 21.658], [3.401, 0.864, 14.74], [0.524, 4.145, 13.721], [2.87, 2.71, 21.715], [9.747, 1.557, 17.894], [3.856, 6.906, 15.875], [8.18, 2.524, 17.46], [5.944, 4.235, 14.517], [2.233, 2.396, 14.403], [1.797, 7.248, 12.262], [8.123, 1.984, 15.549], [6.352, 5.252, 21.941], [0.777, 9.338, 16.657], [5.654, 9.39, 13.198], [3.356, 10.204, 18.881], [8.636, 3.159, 13.268], [7.72, 8.921, 18.299]]}, "structure_after_r2SCAN": {"cell_angstrom": [10.5, 10.5, 31.0], "elements": "O O O O O O O O O O Si O O Si O Si O Si Si Si O O Si O Si Si O O O O O O O O O Si Si Si Si O O O O Si Si Si Si O O O O O O Si O Si Si Si O Si Si O O O Si O O O O O O O O O Hf O O Hf O O O O Hf Hf O Hf Hf O O O O O O O Hf Hf Hf O O O Hf O O O O Hf O O O O O Hf Hf O O O O Hf O O O Hf Hf O O Hf Hf O O O Hf O Hf O O Hf Hf O Hf O Hf O O O Cs O Te O O O Te Te Cs O Cs O O Cs O O O Te", "tags": "111111010110011001101100110001111110100000001100101011010100010101000000212212122222111121121111122112211112221212222211212122112222211111212211111111111111111111", "positions_angstrom": [[2.821, 4.35, 12.598], [5.432, 4.091, 11.896], [9.867, 10.132, 11.284], [1.589, 0.495, 10.104], [9.926, 4.676, 11.327], [6.607, 1.491, 17.634], [4.453, 9.65, 7.138], [6.236, 7.459, 17.988], [8.537, 1.467, 6.689], [1.081, 9.776, 13.406], [3.979, 4.166, 11.374], [7.376, 3.233, 5.376], [0.946, 4.693, 7.378], [1.733, 3.26, 13.093], [5.773, 0.114, 10.958], [6.876, 3.673, 9.3], [5.668, 2.308, 6.901], [5.631, 0.321, 12.547], [1.982, 2.042, 10.515], [7.638, 4.477, 6.417], [7.54, 4.717, 10.309], [6.985, 2.112, 9.757], [7.037, 1.801, 6.162], [3.736, 7.984, 9.197], [8.2, 1.73, 13.805], [0.076, 10.35, 9.866], [4.227, 7.091, 6.79], [0.634, 2.072, 6.97], [2.06, 8.692, 7.272], [6.937, 7.132, 13.228], [4.439, 1.606, 15.718], [3.73, 5.531, 10.396], [9.241, 8.491, 13.221], [1.166, 2.327, 11.897], [9.058, 5.799, 13.513], [10.15, 5.696, 7.402], [8.48, 7.149, 12.772], [1.544, 3.213, 7.708], [5.978, 0.838, 9.549], [6.539, 0.26, 5.785], [0.088, 8.867, 9.104], [5.784, 6.479, 8.767], [7.687, 3.846, 7.915], [4.573, 2.698, 8.027], [5.497, 7.759, 12.832], [4.645, 6.802, 9.915], [0.469, 8.68, 7.522], [9.09, 5.178, 6.277], [5.25, 7.506, 11.247], [5.279, 3.87, 8.942], [4.19, 0.988, 12.944], [10.352, 9.984, 6.746], [3.435, 2.709, 10.789], [10.108, 9.893, 12.898], [9.738, 0.863, 8.876], [9.597, 4.39, 12.9], [5.798, 6.813, 7.16], [8.918, 5.536, 10.363], [4.536, 1.378, 8.983], [9.944, 0.983, 7.276], [3.575, 8.362, 7.608], [8.675, 6.935, 11.161], [6.461, 5.6, 6.331], [9.317, 0.605, 13.658], [6.073, 9.755, 7.001], [6.808, 1.233, 13.157], [9.519, 5.755, 8.895], [6.605, 8.215, 6.849], [3.15, 3.108, 7.367], [6.627, 10.364, 8.417], [1.504, 2.949, 9.295], [10.481, 7.232, 7.005], [4.413, 1.436, 23.458], [2.633, 5.318, 21.531], [0.911, 8.158, 24.848], [0.908, 9.411, 23.265], [6.421, 0.189, 21.472], [6.16, 5.573, 23.748], [1.908, 6.896, 15.143], [0.913, 6.686, 23.46], [6.159, 4.198, 25.218], [7.907, 9.413, 23.265], [9.661, 5.575, 23.748], [4.413, 2.906, 24.85], [4.085, 8.654, 16.14], [0.956, 3.897, 21.13], [9.781, 1.38, 19.766], [1.024, 2.468, 19.507], [7.91, 6.689, 23.458], [7.957, 2.53, 19.504], [4.396, 2.01, 19.719], [0.914, 4.16, 23.268], [1.264, 7.659, 20.103], [6.913, 7.831, 20.698], [2.715, 6.297, 19.687], [0.792, 9.29, 21.171], [2.551, 1.122, 19.929], [2.663, 1.758, 25.276], [2.66, 4.199, 25.226], [7.951, 5.392, 19.645], [7.936, 3.964, 21.133], [9.656, 1.76, 25.275], [2.663, 7.01, 25.276], [4.403, 4.955, 19.547], [0.707, 10.44, 19.536], [4.221, 8.722, 18.219], [8.939, 7.801, 18.504], [6.16, 9.45, 25.223], [7.911, 1.441, 23.449], [4.411, 6.688, 23.456], [2.454, 10.483, 21.539], [9.658, 0.324, 23.749], [4.417, 3.716, 21.177], [6.16, 7.007, 25.275], [9.661, 7.009, 25.274], [4.417, 9.412, 23.263], [4.408, 4.161, 23.267], [2.66, 0.324, 23.748], [9.699, 5.334, 21.602], [9.695, 2.826, 21.256], [0.91, 1.436, 23.465], [6.03, 6.361, 19.842], [4.412, 8.157, 24.848], [9.659, 0.151, 21.577], [2.661, 9.45, 25.217], [7.911, 2.908, 24.844], [6.247, 1.263, 19.755], [6.235, 2.811, 21.238], [7.911, 4.165, 23.262], [6.165, 1.756, 25.272], [7.91, 8.158, 24.849], [9.659, 4.201, 25.219], [6.163, 0.321, 23.747], [8.216, 10.272, 19.381], [0.815, 5.217, 19.486], [9.768, 6.587, 19.979], [7.921, 9.346, 21.26], [5.874, 9.818, 18.748], [0.911, 2.909, 24.852], [4.321, 7.122, 13.721], [2.662, 5.571, 23.752], [9.656, 9.451, 25.22], [4.253, 7.59, 19.944], [2.992, 6.933, 17.749], [1.26, 3.958, 16.753], [9.585, 8.076, 21.287], [3.292, 0.745, 14.645], [0.466, 4.08, 13.705], [2.637, 2.747, 21.4], [9.558, 1.624, 17.637], [3.639, 6.859, 15.664], [8.008, 2.612, 17.241], [5.764, 4.119, 14.516], [2.235, 2.361, 14.347], [1.697, 7.238, 12.076], [7.994, 2.053, 15.373], [6.115, 5.292, 21.588], [0.598, 9.242, 16.494], [5.632, 9.339, 13.177], [3.138, 10.259, 18.543], [8.579, 3.156, 13.1], [7.504, 8.972, 17.937]]}, "run_times": ["melt and quench of 2 cells with the learned potential PET-MAD, 64 runs (162 atoms): 2,031 to 5,428 s each on 4 vCPUs (AMD EPYC, Intel Xeon).", "r²SCAN relaxation, 127 runs (162 atoms): 138 to 1,164 s each on 16 vCPUs (AMD EPYC, Intel Xeon).", "HSE06 single point, 4 runs (162 atoms): 661 to 1,314 s each on 16 vCPUs (AMD EPYC, Intel Xeon)."]}